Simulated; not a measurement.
{"formula": "RbCd(CO3)F", "space_group": "P-6m2", "property": "relaxed structure and formation energy", "method": {"name": "r²SCAN", "program": "our DFT code", "known_error": "On oxides and halides in our tests, it missed measured formation enthalpies by 0.07 eV per atom and volumes by 1% on average. Its competing phases and elements may have used any of our builds. Put on one zero, their energies agreed within 0.13 meV per atom in nine of ten, but about one magnetic run in fifty ended in another state."}, "notes": ["The hull is built from a list of measured and predicted phases of these elements, in the same method. Most of those were relaxed by a learned potential and then loosely by DFT, which in a few left the potential's cell as it was.", "The gap of an oxide of Zn, Cd, In or tetravalent Sn in r²SCAN is often half the real one."], "caution": "Some of these results are doubtful; see the notes after them.", "values": {"formation_energy_eV_per_atom": -1.886, "energy_above_hull_meV_per_atom": 43, "cohesive_energy_eV_per_atom": 4.58, "band_gap_eV": 2.43, "gap_is_direct": true, "least_direct_gap_eV": 2.43, "density_g_per_cm3": 4.5, "volume_Å3_per_atom": 14.59, "magnetic_order": "none", "dimensions_of_bonding": 3, "is_polar": false, "nearest_neighbours_Å": {"C–O": 1.28, "Cd–F": 2.28, "Rb–O": 2.82}, "neighbours": {"Rb": "6 O at 2.82 Å and 3 F at 2.94 Å", "Cd": "2 F at 2.28 Å (180° apart) and 6 O at 2.55 Å [CdF₂O₆ hexagonal bipyramid]", "C": "3 O at 1.28 Å", "O": "1 C at 1.28 Å, 2 Cd at 2.55 Å and 2 Rb at 2.82 Å", "F": "2 Cd at 2.28 Å (180° apart) and 3 Rb at 2.94 Å"}, "shortest_distances_of_other_pairs_Å": {"Rb–Cd": 3.72}, "lowest_mixture_of_other_formulas": [{"formula": "CdCO3", "space_group": "R-3c", "share_of_atoms": 0.51, "formation_energy_eV_per_atom": -1.508, "structure_is_from": "the Materials Project"}, {"formula": "Rb2CO3", "space_group": "P2_1/c", "share_of_atoms": 0.245, "formation_energy_eV_per_atom": -1.885, "structure_is_from": "the Materials Project"}, {"formula": "Rb3Cd2F7", "space_group": "I4/mmm", "share_of_atoms": 0.245, "formation_energy_eV_per_atom": -2.743, "structure_is_from": "OQMD"}], "energy_above_that_mixture_meV_per_atom": 17}, "measured": ["Measured: optical gap 5.05 eV (powder, diffuse reflectance).", "Measured on RbCdCO3F (P-6c2): volume 15.23 Å³/atom (293 K, diffraction)."], "structure": {"cell": {"a": 5.086, "c": 4.561}, "sites": [["Rb", "1a", 0, 0, 0], ["Cd", "1d", "1/3", "2/3", 0.5], ["C", "1f", "2/3", "1/3", 0.5], ["O", "3k", 0.8122, 0.1878, 0.5], ["F", "1c", "1/3", "2/3", 0]], "relaxed_in": "r²SCAN", "before_relaxation": {"source": "a calculated one from the Materials Cloud three-dimensional crystals database, as copied in the data set Massive Atomic Diversity", "space_group": "P-6m2", "cell": {"a": 5.076, "c": 4.544}, "sites": [["Rb", "1a", 0, 0, 0], ["Cd", "1d", "1/3", "2/3", 0.5], ["C", "1f", "2/3", "1/3", 0.5], ["O", "3k", 0.8132, 0.1868, 0.5], ["F", "1c", "1/3", "2/3", 0]]}}, "repeats": [{"of": "relaxation and ground state", "report": ["VASP relaxed RbCd(CO₃)F again in r²SCAN, from our DFT code's structure but with its own starting spins, with VASP's own PAW files and energies of the elements. Our DFT code's values are in brackets.", "It has space group P-6m2, with a = 5.086 Å (5.086 Å), c = 4.565 Å (4.561 Å).", "Formation energy: −1.885 eV per atom (−1.886).", "Volume: 14.61 Å³ per atom (14.59).", "Gap: 2.40 eV (2.43)."], "run_times": {"this_calculation": ["The learned potential PET-OMat, finite-difference Hessian to precondition DFT's relaxation (7 atoms): 15 s on 4 vCPUs (AMD EPYC)."]}}], "notes_on_the_results": {"notes": ["A learned potential took the relaxation's first steps, and DFT finished it. Its relaxation looked for no distortion of lower symmetry, except any that an order of spins or orbitals brings. A separate calculation of its harmonic phonons, in the same method, gave an imaginary mode. That may mean that the crystal would distort at 0 K. These values are for the structure as given.", "Through its 6 O and 2 F, Cd shares edges with 3 C, and corners with 8 Cd. Through its 3 O, C shares edges with 3 Cd. That count leaves out Rb.", "The formation energy is relative to bcc Rb, hcp Cd, graphite, O₂ molecules and F₂ molecules.", "The crystal lies 43 meV per atom above another structure of this formula, a measured one (COD 4003214) in space group P-6c2. That structure has a formation energy of −1.929 eV per atom and 15.3 Å³ per atom, and is listed with 14 atoms in its primitive cell. On its own mesh of k-points, that structure's gap is 3.8 eV in r²SCAN.", "No moments survive from a start with parallel spins.", "The band gap is direct, at Γ. The valence bands are as high at A, to within 0.01 eV."]}, "run_times": {"relaxation_and_ground_state": ["Our DFT code, r²SCAN single point, 2 runs (7 atoms): 7 s (5×5×5 k-mesh, spin-polarised) and 9 s (8×8×8 k-mesh) on 4 vCPUs (AMD EPYC).", "Our DFT code, r²SCAN relaxation (7 atoms, 5×5×5 k-mesh, 5 steps): 8 s on 4 vCPUs (AMD EPYC).", "Our DFT code, r²SCAN single point with band energies, 2 runs (7 atoms, 5×5×5 k-mesh): 6 s (bands at 12 k-points) and 8 s (bands at 68 k-points) on 4 vCPUs (AMD EPYC).", "Together these used 2.5 vCPU-minutes."]}}